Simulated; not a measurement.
{"material": "amorphous SiO₂/largely crystalline HfO₂ with an oxide layer of 75% Pm and 25% Pb", "family": "dipole layers between amorphous silica and largely crystalline hafnia", "design": {"dopant": "Pm", "codopant": "Pb", "share": 25}, "added_cations_1e14_per_cm2": {"Pb": 1.81, "Pm": 5.44}, "method": "Learned potentials made this structure. NEP89 quenched the two films, and PET-MAD relaxed them, and then, with every mass set to 25 u, melted the middle of the stack at 5000 K, held it at 3200 K for 4.5 ps, cooled it to 1400 K in 9 ps and then to 100 K, and relaxed it. r²SCAN in our DFT code at 500 eV (PAW, Γ point, dipole correction) then relaxed it for up to 12 steps, towards 0.12 eV/Å. Atoms tagged 0 stayed where the potentials put them, and those tagged 2 moved as one body. The undoped stacks' and crystalline oxides' values were calculated beforehand in our DFT code, with the same PAW files. A threshold shift is the vacuum step of a blank, which is the same stack with a layer of HfO₂, less this stack's. The learned potential is poor for open 4f shells, so it melted La in place of Pm, and only the DFT relaxation tells the two apart. There Pm is trivalent, with its 4f electrons held in the core, so their levels are left out of the gap.", "check_against_measurements": "This method missed its check: for six elements, differences between mean shifts were 0.32 V off, where 0.25 was allowed and predicting no change gives 0.44. That supports a large change's direction, and not its size. The other quantities are unchecked. No measured shift was compared for Pb. No measured shift was compared for Pm.", "limits": "There is no silicon channel, gate metal or fixed charge, and the layer was put at the interface by hand. The potentials have no explicit long-range electrostatics. PET-MAD's energies favour large dipoles more than r²SCAN's do, so it probably exaggerates differences between layers. The slab's free faces can set its gap. The melt's height is fixed by an assumed volume for each oxide, which the added thickness mostly repeats.", "note": "This is one small glass. Its step scatters from glass to glass by 0.6 to 1.2 V, depending on the layer, so only the mean of many is a prediction. A state's shares are as our DFT code divides it among the atoms, and another division would give other shares.", "caution": "Some of these results are doubtful; see the notes after them.", "zero_of_the_shifts": "The blank only adds HfO₂ to HfO₂, which should shift nothing, yet its vacuum step lies 0.26 ± 0.05 V from that of the stack with no layer, for an unknown cause. So the zero of these shifts is unsure by about that much, and those from the blank were mostly more negative than the measured ones.", "threshold_shift_of_all_cells_V": {"mean": -0.621, "standard_error": 0.069, "cells": 128, "mean_from_the_stack_with_no_layer": -0.356}, "r2SCAN": {"vacuum_step_hafnia_less_silica_eV": 1.004, "slab_gap_eV": 1.932, "highest_filled_state_shares": {"Si": 0.01, "O": 0.77, "Hf": 0.03, "Pb": 0.18, "Pm": 0.01}, "lowest_empty_state_shares": {"Si": 0.5, "O": 0.49, "Hf": 0.0, "Pb": 0.01, "Pm": 0.0}, "threshold_shift_V": -2.631, "largest_force_left_eV_per_angstrom": 0.09, "dopants": {"Pb": {"effective_coordination_number": 3.81, "oxygen_bond_angstrom": 2.369, "share_of_its_oxygens_on_Si": 0.71, "share_of_its_oxygens_on_Hf": 0.43}, "Pm": {"effective_coordination_number": 6.07, "oxygen_bond_angstrom": 2.383, "share_of_its_oxygens_on_Si": 0.38, "share_of_its_oxygens_on_Hf": 0.62}}, "Si_O_Si_bridges": 42, "oxygens_on_one_Si": 11, "O_O_bonds": 0}, "structure_from_the_learned_potentials": {"cell_angstrom": [10.5, 10.5, 29.0], "elements": "Si Si O O Si O O Si O Si Si Si O O O O Si Si O O O O Si O O O O O Si O Si O O O O O Si O Si O Si O O O O O O O O O Si O Si Si Si Si O Si O O O O O Si Si O O O O O O Si O O O O O O Hf O O O O O Hf O O Hf O Hf O O Hf O O O Hf Hf O Hf Hf O O Hf O O O O Hf Hf O Hf Hf Hf O O O O Hf O O O O O O O Hf O Hf Hf O O Hf O O O O Hf Hf Hf O Hf O O Pb O O Pm Pb Pm Pm O Pm O Pm O O O O Pm O O O", "tags": "1001111011100101110100101010010110101001110001111110100011100001001110101122122121122222211111211212222112122221212111122211111121222121212111221111111111111111111", "positions_angstrom": [[0.546, 4.324, 13.62], [10.06, 7.42, 6.171], [2.42, 7.739, 7.309], [3.662, 8.272, 9.681], [8.837, 1.386, 11.528], [0.811, 3.472, 9.361], [6.508, 4.372, 10.381], [6.4, 3.985, 6.717], [6.2, 10.442, 10.867], [2.29, 9.011, 12.943], [7.655, 9.412, 14.903], [7.18, 6.887, 5.864], [9.618, 8.591, 7.222], [2.489, 8.659, 14.502], [2.889, 2.609, 8.233], [0.759, 9.687, 10.085], [10.438, 3.503, 10.717], [7.78, 4.703, 9.458], [6.654, 5.325, 5.774], [0.508, 4.364, 11.952], [2.307, 5.9, 5.513], [6.117, 7.909, 5.134], [5.054, 4.71, 11.007], [0.992, 3.598, 6.707], [4.031, 4.074, 9.917], [8.722, 7.001, 5.305], [9.787, 7.727, 11.061], [6.251, 1.048, 8.281], [8.091, 9.01, 7.587], [9.583, 4.056, 14.321], [3.432, 8.661, 8.159], [8.076, 1.51, 10.077], [8.074, 2.123, 12.701], [0.709, 1.144, 8.155], [9.002, 3.946, 10.177], [4.889, 4.062, 7.286], [8.356, 6.908, 11.16], [2.571, 5.163, 7.988], [4.986, 8.916, 5.759], [2.615, 7.694, 11.998], [1.401, 10.446, 8.893], [9.126, 10.275, 11.662], [0.806, 8.001, 5.266], [0.138, 6.085, 6.931], [6.625, 2.439, 6.136], [7.049, 9.62, 13.37], [7.252, 8.069, 11.237], [8.197, 5.884, 12.376], [10.346, 1.967, 11.246], [8.169, 6.258, 9.66], [4.001, 7.692, 11.173], [2.778, 10.134, 8.152], [10.281, 9.194, 11.425], [1.266, 2.675, 8.042], [3.678, 4.028, 8.353], [6.469, 0.862, 6.656], [4.724, 6.292, 10.961], [6.421, 9.217, 11.952], [6.344, 9.117, 15.794], [7.447, 4.266, 7.916], [7.717, 10.283, 6.6], [4.834, 8.659, 7.365], [3.55, 8.438, 5.072], [7.048, 0.4, 9.562], [1.484, 5.181, 6.762], [7.299, 7.582, 7.35], [2.874, 10.381, 12.403], [7.887, 9.583, 9.06], [8.572, 0.233, 15.289], [5.354, 0.035, 5.731], [4.936, 8.609, 12.116], [2.321, 7.546, 5.694], [1.014, 4.316, 16.55], [3.693, 4.313, 15.651], [3.593, 4.386, 23.877], [6.038, 7.88, 23.924], [7.744, 0.932, 20.338], [6.358, 6.128, 22.112], [7.475, 0.88, 22.392], [0.895, 7.583, 16.503], [3.637, 6.125, 21.916], [10.256, 0.833, 20.009], [2.47, 7.899, 20.247], [8.892, 9.628, 21.915], [7.475, 4.379, 22.398], [8.846, 7.88, 23.873], [3.592, 0.881, 23.867], [2.226, 7.877, 22.394], [6.033, 0.875, 23.917], [1.178, 4.39, 18.636], [7.813, 9.914, 18.285], [2.492, 9.596, 18.229], [9.101, 9.612, 19.787], [3.718, 1.548, 14.976], [8.839, 0.882, 23.869], [2.548, 6.156, 18.235], [1.197, 7.872, 18.593], [10.14, 6.128, 23.501], [10.252, 7.891, 20.002], [2.226, 4.379, 22.398], [4.891, 9.626, 23.496], [6.357, 2.63, 22.11], [1.112, 9.628, 22.114], [2.484, 2.84, 15.965], [5.023, 0.929, 20.184], [6.037, 4.375, 23.928], [0.017, 2.636, 18.307], [8.885, 2.633, 21.916], [4.888, 6.126, 23.504], [2.223, 0.88, 22.397], [3.636, 2.636, 21.918], [9.056, 6.13, 19.808], [7.478, 7.878, 22.398], [3.951, 2.669, 19.757], [1.107, 6.127, 22.107], [2.607, 2.624, 18.115], [1.502, 3.06, 14.07], [7.771, 7.856, 20.205], [9.144, 2.624, 19.852], [8.844, 4.386, 23.874], [3.639, 9.626, 21.912], [1.106, 2.628, 22.107], [2.482, 0.908, 20.174], [4.94, 7.891, 19.752], [2.528, 4.334, 20.204], [10.248, 4.369, 20.118], [1.191, 0.833, 18.529], [0.998, 5.757, 14.205], [10.138, 9.627, 23.503], [3.989, 6.099, 19.694], [0.788, 7.876, 23.924], [0.782, 0.88, 23.926], [4.888, 2.628, 23.503], [7.972, 6.006, 18.062], [0.786, 4.376, 23.924], [7.707, 4.353, 20.094], [3.595, 7.879, 23.866], [3.862, 9.643, 19.771], [10.137, 2.629, 23.501], [6.565, 4.349, 18.24], [5.131, 9.999, 18.134], [6.468, 0.928, 18.749], [6.362, 9.627, 22.104], [8.885, 6.13, 21.916], [4.154, 10.02, 15.889], [5.38, 2.582, 18.167], [0.628, 9.171, 12.796], [9.564, 5.987, 16.034], [3.312, 2.035, 12.804], [6.504, 7.958, 17.982], [9.211, 2.396, 16.18], [7.917, 2.441, 18.204], [0.276, 9.525, 15.514], [5.07, 4.37, 19.92], [7.248, 4.126, 13.507], [1.035, 1.115, 16.404], [0.004, 6.072, 18.324], [8.722, 8.163, 15.141], [10.496, 9.62, 18.119], [2.743, 6.266, 15.683], [5.068, 4.148, 12.492], [7.546, 4.152, 16.123], [5.265, 5.891, 17.944]]}, "structure_after_r2SCAN": {"cell_angstrom": [10.5, 10.5, 29.0], "elements": "Si Si O O Si O O Si O Si Si Si O O O O Si Si O O O O Si O O O O O Si O Si O O O O O Si O Si O Si O O O O O O O O O Si O Si Si Si Si O Si O O O O O Si Si O O O O O O Si O O O O O O Hf O O O O O Hf O O Hf O Hf O O Hf O O O Hf Hf O Hf Hf O O Hf O O O O Hf Hf O Hf Hf Hf O O O O Hf O O O O O O O Hf O Hf Hf O O Hf O O O O Hf Hf Hf O Hf O O Pb O O Pm Pb Pm Pm O Pm O Pm O O O O Pm O O O", "tags": "1001111011100101110100101010010110101001110001111110100011100001001110101122122121122222211111211212222112122221212111122211111121222121212111221111111111111111111", "positions_angstrom": [[0.473, 4.573, 13.384], [10.06, 7.42, 6.171], [2.42, 7.739, 7.309], [3.704, 8.214, 9.648], [8.771, 1.468, 11.573], [0.802, 3.48, 9.333], [6.458, 4.45, 10.322], [6.4, 3.985, 6.717], [6.03, 10.403, 10.738], [2.257, 9.126, 12.747], [7.69, 9.51, 14.675], [7.18, 6.887, 5.864], [9.618, 8.591, 7.222], [2.514, 8.854, 14.312], [2.889, 2.609, 8.233], [0.655, 9.668, 10.015], [10.371, 3.564, 10.643], [7.743, 4.757, 9.436], [6.654, 5.325, 5.774], [0.388, 4.602, 11.728], [2.307, 5.9, 5.513], [6.117, 7.909, 5.134], [5.026, 4.694, 11.006], [0.992, 3.598, 6.707], [4.005, 4.083, 9.906], [8.722, 7.001, 5.305], [9.679, 7.79, 11.088], [6.251, 1.048, 8.281], [8.091, 9.01, 7.587], [9.546, 4.245, 14.133], [3.432, 8.661, 8.159], [7.952, 1.552, 10.151], [8.043, 2.211, 12.758], [0.709, 1.144, 8.155], [8.946, 3.919, 10.043], [4.889, 4.062, 7.286], [8.261, 6.963, 11.141], [2.571, 5.163, 7.988], [4.986, 8.916, 5.759], [2.502, 7.731, 11.893], [1.406, 10.452, 8.911], [9.066, 10.354, 11.637], [0.806, 8.001, 5.266], [0.138, 6.085, 6.931], [6.625, 2.439, 6.136], [6.969, 9.81, 13.199], [7.124, 8.097, 11.148], [8.054, 5.94, 12.334], [10.273, 2.069, 11.268], [8.158, 6.3, 9.633], [3.935, 7.671, 11.171], [2.778, 10.134, 8.152], [10.194, 9.257, 11.384], [1.266, 2.675, 8.042], [3.678, 4.028, 8.353], [6.469, 0.862, 6.656], [4.641, 6.254, 11.066], [6.297, 9.246, 11.874], [6.419, 9.064, 15.543], [7.447, 4.266, 7.916], [7.717, 10.283, 6.6], [4.834, 8.659, 7.365], [3.55, 8.438, 5.072], [7.014, 0.403, 9.568], [1.484, 5.181, 6.762], [7.299, 7.582, 7.35], [2.818, 10.42, 12.018], [7.911, 9.624, 9.048], [8.568, 0.35, 15.066], [5.354, 0.035, 5.731], [4.847, 8.591, 12.143], [2.321, 7.546, 5.694], [1.056, 4.618, 16.129], [3.69, 4.568, 15.272], [3.503, 4.618, 23.392], [5.948, 8.113, 23.44], [7.669, 1.18, 19.856], [6.268, 6.361, 21.627], [7.385, 1.113, 21.907], [0.781, 7.772, 16.11], [3.547, 6.358, 21.431], [10.184, 1.079, 19.514], [2.387, 8.157, 19.769], [8.802, 9.86, 21.43], [7.386, 4.612, 21.913], [8.756, 8.113, 23.388], [3.502, 1.114, 23.382], [2.137, 8.11, 21.909], [5.943, 1.108, 23.432], [1.106, 4.62, 18.209], [7.733, 10.103, 17.854], [2.426, 9.831, 17.705], [9.034, 9.845, 19.322], [3.626, 1.753, 14.538], [8.75, 1.115, 23.384], [2.48, 6.409, 17.781], [1.114, 8.104, 18.156], [10.05, 6.36, 23.016], [10.164, 8.116, 19.54], [2.137, 4.612, 21.914], [4.802, 9.859, 23.011], [6.267, 2.863, 21.625], [1.022, 9.861, 21.629], [2.502, 3.106, 15.565], [4.955, 1.153, 19.702], [5.947, 4.608, 23.443], [-0.058, 2.898, 17.818], [8.796, 2.866, 21.431], [4.799, 6.359, 23.019], [2.133, 1.113, 21.912], [3.546, 2.869, 21.433], [8.968, 6.347, 19.332], [7.388, 8.11, 21.913], [3.901, 2.893, 19.296], [1.018, 6.36, 21.622], [2.538, 2.825, 17.672], [1.485, 3.338, 13.722], [7.689, 8.069, 19.731], [9.054, 2.856, 19.366], [8.754, 4.618, 23.389], [3.55, 9.858, 21.427], [1.016, 2.861, 21.622], [2.407, 1.122, 19.693], [4.85, 8.121, 19.342], [2.466, 4.574, 19.73], [10.171, 4.588, 19.675], [1.125, 1.071, 18.063], [0.888, 6.04, 13.881], [10.049, 9.86, 23.018], [3.924, 6.325, 19.242], [0.698, 8.109, 23.439], [0.693, 1.113, 23.441], [4.799, 2.861, 23.018], [7.911, 6.283, 17.546], [0.697, 4.609, 23.439], [7.629, 4.575, 19.556], [3.506, 8.112, 23.381], [3.775, 9.876, 19.294], [10.048, 2.862, 23.016], [6.476, 4.592, 17.719], [5.069, 10.19, 17.672], [6.405, 1.141, 18.274], [6.273, 9.86, 21.619], [8.796, 6.363, 21.431], [4.252, 10.218, 15.451], [5.316, 2.809, 17.687], [0.598, 9.31, 12.712], [9.544, 6.241, 15.667], [3.16, 2.172, 12.42], [6.437, 8.15, 17.709], [9.223, 2.496, 15.796], [7.874, 2.592, 17.684], [0.243, 9.72, 15.222], [4.997, 4.595, 19.45], [7.164, 4.198, 13.469], [0.89, 1.359, 15.935], [-0.069, 6.278, 17.889], [8.826, 8.325, 14.715], [10.431, 9.849, 17.66], [2.585, 6.463, 15.375], [5.049, 4.003, 12.427], [7.391, 4.334, 15.723], [5.199, 6.15, 17.506]]}, "notes_on_the_results": {"known_limit": "Where our DFT code holds a lanthanide's 4f shell in the core, it uses pslibrary's PAW files with an added f projector. That projector was set by agreement with VASP, so a repeat in VASP isn't wholly independent. "}, "run_times": ["melt and quench of 2 cells with the learned potential PET-MAD, 64 runs (163 atoms): 2,333 to 4,987 s each on 4 vCPUs (AMD EPYC, Intel Xeon).", "r²SCAN relaxation in our DFT code, 128 runs (163 atoms): 156 to 1,598 s each on 16 vCPUs (AMD EPYC, Intel Xeon).", "HSE06 single point in our DFT code, 4 runs (163 atoms): 1,265 to 1,348 s each on 16 vCPUs (AMD EPYC, Intel Xeon)."]}